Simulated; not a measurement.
{"formula": "BaAgAuSnSe4", "space_group": "C2", "property": "infrared spectrum", "method": {"name": "r²SCAN+rVV10, from the harmonic vibrations at Γ and the Born charges, with the response to a field in r²SCAN", "program": "dft", "known_error": "In our tests of r²SCAN on 200 measured infrared and Raman lines of 41 crystals, half of the frequencies were within 1.6% and nine in ten within 7%, soft ones worst, but no intensity was compared with a measurement."}, "notes": ["By symmetry, the optical modes are 9A + 12B, seen in both Raman and infrared spectra.", "Only a few kinds of bond are examined in naming a mode's motion, so it may also stretch others.", "The lines are at their harmonic, transverse frequencies. Stability away from Γ wasn't calculated. Intensities are areas, averaged over directions and for a mole of the formula as it's written. A relative one has the largest as 100. Brackets give the direction of the field that is absorbed. Only the main shares of the kinetic energy are given.", "The values leave out spin–orbit coupling.", "The remaining notes are on the crystal's structure and ground state.", "r²SCAN+rVV10 puts Cu's and Ag's filled d levels too high, so such a compound's gap is typically 0.6 to 1.1 eV too narrow, and can close."], "caution": "Some of these results are doubtful; see the notes after them.", "structure": {"cell": {"a": 10.157, "b": 8.412, "c": 7.007, "beta": 130.7}, "sites": [["Ag", "2a", 0, 0, 0], ["Ba", "2b", 0, 0.3293, 0.5], ["Au", "2a", 0, 0.6582, 0], ["Sn", "2b", 0, 0.8307, 0.5], ["Se", "4c", 0.189, 0.6562, 0.896], ["Se", "4c", 0.1906, 0.0087, 0.4785]], "relaxed_in": "r²SCAN+rVV10", "starting_structure": "a calculated one from the Open Quantum Materials Database"}, "values": {"infrared_active_lines": 21, "strongest_line_cm-1": 126, "its_intensity_km_per_mol": 140, "total_intensity_km_per_mol": 968, "highest_polar_longitudinal_frequency_cm-1": 248, "lines": [{"frequency_cm-1": 32, "symmetry": "B (⊥ b)", "relative_intensity": 1, "raman_active": true, "kinetic_energy": "Ba 36%, Se 30%, Au 20%"}, {"frequency_cm-1": 35, "symmetry": "B (⊥ b)", "relative_intensity": 10, "raman_active": true, "kinetic_energy": "Ba 54%, Se 26%"}, {"frequency_cm-1": 42, "symmetry": "B (⊥ b)", "relative_intensity": 8, "raman_active": true, "kinetic_energy": "Ag 68%, Au 20%"}, {"frequency_cm-1": 48, "symmetry": "A (∥ b)", "relative_intensity": 0, "raman_active": true, "kinetic_energy": "Au 33%, Ag 29%, Ba 20%"}, {"frequency_cm-1": 58, "symmetry": "B (⊥ b)", "relative_intensity": 20, "raman_active": true, "kinetic_energy": "Au 33%, Se 26%, Sn 20%"}, {"frequency_cm-1": 63, "symmetry": "B (⊥ b)", "relative_intensity": 0, "raman_active": true, "kinetic_energy": "Se 32%, Ag 23%, Au 21%"}, {"frequency_cm-1": 83, "symmetry": "A (∥ b)", "relative_intensity": 14, "raman_active": true, "kinetic_energy": "Ba 41%, Sn 26%, Se 24%"}, {"frequency_cm-1": 89, "symmetry": "A (∥ b)", "relative_intensity": 2, "raman_active": true, "kinetic_energy": "Ag 49%, Au 42%"}, {"frequency_cm-1": 92, "symmetry": "B (⊥ b)", "relative_intensity": 30, "raman_active": true, "kinetic_energy": "Se 68%, Ba 22%"}, {"frequency_cm-1": 94, "symmetry": "B (⊥ b)", "relative_intensity": 17, "raman_active": true, "kinetic_energy": "Se 47%, Sn 36%"}, {"frequency_cm-1": 103, "symmetry": "A (∥ b)", "relative_intensity": 3, "raman_active": true, "kinetic_energy": "Se 96%"}, {"frequency_cm-1": 111, "symmetry": "B (⊥ b)", "relative_intensity": 59, "raman_active": true, "kinetic_energy": "Se 67%, Ba 33%"}, {"frequency_cm-1": 126, "symmetry": "A (∥ b)", "relative_intensity": 100, "raman_active": true, "kinetic_energy": "Se 71%, Ba 21%"}, {"frequency_cm-1": 139, "symmetry": "A (∥ b)", "relative_intensity": 14, "raman_active": true, "kinetic_energy": "Se 98%"}, {"frequency_cm-1": 181, "symmetry": "A (∥ b)", "relative_intensity": 5, "raman_active": true, "kinetic_energy": "Se 99%", "motion": "stretches Au–Se"}, {"frequency_cm-1": 189, "symmetry": "A (∥ b)", "relative_intensity": 0, "raman_active": true, "kinetic_energy": "Se 100%", "motion": "stretches Sn–Se"}, {"frequency_cm-1": 199, "symmetry": "B (⊥ b)", "relative_intensity": 82, "raman_active": true, "kinetic_energy": "Ag 51%, Se 46%"}, {"frequency_cm-1": 213, "symmetry": "B (⊥ b)", "relative_intensity": 79, "raman_active": true, "kinetic_energy": "Se 58%, Au 35%", "motion": "stretches Au–Se"}, {"frequency_cm-1": 225, "symmetry": "B (⊥ b)", "relative_intensity": 86, "raman_active": true, "kinetic_energy": "Se 60%, Sn 38%", "motion": "stretches Sn–Se"}, {"frequency_cm-1": 235, "symmetry": "A (∥ b)", "relative_intensity": 75, "raman_active": true, "kinetic_energy": "Se 57%, Sn 43%", "motion": "stretches Sn–Se"}, {"frequency_cm-1": 238, "symmetry": "B (⊥ b)", "relative_intensity": 85, "raman_active": true, "kinetic_energy": "Se 60%, Sn 38%", "motion": "stretches Sn–Se"}]}, "ground_state": {"method": "r²SCAN+rVV10", "program": "dft", "energy_above_hull_meV_per_atom": 13, "magnetic_order": "none"}, "notes_on_the_results": {"notes": ["The second strongest line, at 225 cm⁻¹, is 86% as strong as the strongest, so a small error could make them change places.", "The Born charges, as means over directions and each element's atoms, are 1.02 for Ag, 2.86 for Ba, 0.58 for Au, 2.93 for Sn and −1.85 for Se. A line's dipole needn't follow from the mean Born charges, since their principal values run from −0.14 to 1.13 for Au, from 2.27 to 3.48 for Sn and from −2.47 to −1.42 for Se."]}, "run_times": {"this_property": ["r²SCAN+rVV10 finite-difference Γ-point phonons with their ground state (8 atoms, 180 k-points): 3.0 min on 16 vCPUs (AMD EPYC).", "r²SCAN DFPT permittivity and Born charges with their ground state (8 atoms, 180 k-points, further k-points of its own for the field's response): 2.0 min on 16 vCPUs (AMD EPYC).", "Together these used 80 vCPU-minutes."]}}